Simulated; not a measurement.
{"material": "amorphous SrTiO₃", "defect": "In in place of Sr", "method": "These results are calculated by density functional theory, in the hybrid HSE06 unless a key names another functional. The film is modelled by 6 periodic cells, with no surface, which were chosen from 8 for a low energy and a wide gap. First the learned potential PET-MAD-S 1.6 quenched them from the melt at about 60 K/ps, with springs to keep hot anions from pairing. r²SCAN then aged each by keeping whichever of over 100 local disturbances lowered it, and r²SCAN+rVV10 relaxed it to zero stress. Plain r²SCAN then relaxed its atoms once more. Each site is a random Sr atom of a cell. The film only relaxes about the defect, and isn't melted or annealed with it, so an impurity that was there during growth may be bonded otherwise. Our plane-wave PAW DFT code relaxed each charge at fixed volume and spin, first in r²SCAN (500 eV) from distorted starts and from the neighbouring charges' structures, and then in HSE06 (450 eV) from the best of those, at Γ. Spin–orbit coupling and zero-point motion are left out. Charged cells have Kumagai and Oba's correction, and vertical levels that of Gake et al., both in our own code, with the film's dielectric constants from perturbation theory in r²SCAN, at Γ in one to three of its cells.", "known_error": "In our tests, mostly on vacancies, H and main-group guests in oxides and nitrides, a site's thermodynamic level in HSE06 moved by 0.05 eV in VASP at the same structures (root mean square), by 0.2 in a cell four times as large, and by 0.2 with 60% more starts, which moved a mean of six sites by 0.1. Most hardly moved, and a few by 1 eV or more. Those starts moved HSE06's vertical levels by 0.4 eV, and formation energies in both HSE06 and r²SCAN by 0.2, apart from two sites in Si₃N₄. Where we compared them, HSE06's gaps of such cells lay from about 1.5 eV under measured ones (SiO₂ and AlN) to about 1 over (Nb₂O₅), so whether a level near an edge is in a real film's gap isn't settled.", "check_against_measurements": "In HSE06, eleven vertical levels in amorphous oxides were 0.9 eV from measured absorption, photoemission and detrapping energies (root mean square), which misses our bar of 0.6, though an absorption also has the attraction that these leave out. The error in a change was 1.2 eV, against 2.1 for predicting none. HSE06's thermodynamic levels in two silicate glasses failed against redox potentials in melts: under 80% of pairs were in order, and changes were worse than predicting none. A melt compensates each charge and these cells don't, and the errors follow the defect's charge, by about 1 eV for each unit.", "definitions": "A level is the Fermi level at which two relaxed charges are equal in energy, whatever barrier lies between them. A vertical level keeps the atoms of its first charge, and has no attraction between electron and hole. Each method's edges are its own highest filled and lowest empty levels of the same cell with nothing added. They can be tail states, and they and the film's own traps can lie on the miscoordinated atoms that a fast quench leaves. U is the level at which a charge gains an electron less that at which it loses one. It is given only at sites where every carrier is on or beside the defect, and the spin on the In changes in both steps with no bond between anions made or broken, so its mean needn't be the difference of the mean levels. A carrier counts as spread if under about half of it lies in a sphere of 15 atoms' volume. So small a cell can't hold a shallow, hydrogen-like state. A state with no unpaired electron is spin-restricted. Each method has its own state of each charge, which is the lowest that it found, except that one with a spread carrier has to be 0.7 eV lower to count, and one with a carrier trapped elsewhere 0.5 eV. Charges that weren't tried can be lower, as the film itself can trap further carriers. A bond is any contact within 0.45 Å of the covalent radii's sum that no third atom bridges at over 80°. Formation energies have the Fermi level at the method's own valence edge, and exchange atoms with tetragonal In and fcc Sr. They leave out what the glass itself gained, where undoing the defect shows a gain. If the In held all the change, its formal valence would be the charge plus 2.", "charges_tried": ["+1", "0", "−1"], "sites": 6, "levels": [{"charges": "+1/0", "above_valence_edge_in_hse06_ev": {"mean": 3.82, "standard_deviation": 0.31, "sites": 6}, "below_conduction_edge_in_hse06_ev": {"mean": 0.98, "standard_deviation": 0.21, "sites": 6}, "above_valence_edge_by_site_in_hse06_ev": [3.78, 3.89, 3.53, 3.71, 4.4, 3.62], "above_valence_edge_in_r2scan_ev": {"mean": 3.02, "standard_deviation": 0.33, "sites": 6}}, {"charges": "0/−1", "above_valence_edge_in_hse06_ev": {"mean": 2.99, "standard_deviation": 0.42, "sites": 6}, "below_conduction_edge_in_hse06_ev": {"mean": 1.82, "standard_deviation": 0.3, "sites": 6}, "above_valence_edge_by_site_in_hse06_ev": [3.07, 3.13, 2.75, 2.8, 3.7, 2.49], "above_valence_edge_in_r2scan_ev": {"mean": 2.32, "standard_deviation": 0.42, "sites": 6}}, {"charges": "+1/−1", "above_valence_edge_in_hse06_ev": {"mean": 3.41, "standard_deviation": 0.36, "sites": 6}, "below_conduction_edge_in_hse06_ev": {"mean": 1.4, "standard_deviation": 0.25, "sites": 6}, "above_valence_edge_by_site_in_hse06_ev": [3.43, 3.51, 3.14, 3.25, 4.05, 3.05], "above_valence_edge_in_r2scan_ev": {"mean": 2.67, "standard_deviation": 0.37, "sites": 6}}], "vertical_levels": [{"from_charge": "0", "to_charge": "+1", "above_valence_edge_in_hse06_ev": {"mean": 1.95, "standard_deviation": 0.35, "sites": 6}, "below_conduction_edge_in_hse06_ev": {"mean": 2.86, "standard_deviation": 0.26, "sites": 6}, "above_valence_edge_by_site_in_hse06_ev": [1.85, 1.98, 1.65, 1.77, 2.63, 1.8]}, {"from_charge": "0", "to_charge": "−1", "above_valence_edge_in_hse06_ev": {"mean": 4.37, "standard_deviation": 0.3, "sites": 6}, "below_conduction_edge_in_hse06_ev": {"mean": 0.43, "standard_deviation": 0.21, "sites": 6}, "above_valence_edge_by_site_in_hse06_ev": [4.31, 4.48, 4.24, 4.14, 4.93, 4.15]}, {"from_charge": "−1", "to_charge": "0", "above_valence_edge_in_hse06_ev": {"mean": 1.48, "standard_deviation": 0.42, "sites": 6}, "below_conduction_edge_in_hse06_ev": {"mean": 3.33, "standard_deviation": 0.3, "sites": 6}, "above_valence_edge_by_site_in_hse06_ev": [1.76, 1.71, 1.18, 1.56, 1.87, 0.77]}], "u_by_charge_in_hse06_ev": {"0": {"mean": -0.83, "standard_deviation": 0.17, "sites": 6}}, "states_in_hse06": [{"charge": "+1", "sites_where_it_is_the_lowest_of_the_charges_tried_somewhere_in_the_gap": 6, "sites_by_unpaired_electrons": {"0": 6}, "bonds_of_the_added_In": {"O": {"mean_number": 5.2, "mean_length_angstrom": 2.17}}, "formation_energy_in_r2scan_ev": {"mean": 1.89, "standard_deviation": 0.51, "sites": 6}}, {"charge": "0", "sites_by_where_its_carriers_lie": {"on or beside the defect": 6}, "sites_where_it_is_the_lowest_of_the_charges_tried_somewhere_in_the_gap": 0, "sites_by_unpaired_electrons": {"1": 6}, "sites_by_element_with_most_spin": {"In": 6}, "spin_on_the_added_In_where_the_state_has_unpaired_electrons": {"mean": 0.49, "standard_deviation": 0.02, "sites": 6}, "bonds_of_the_added_In": {"O": {"mean_number": 4.0, "mean_length_angstrom": 2.27}, "Ti": {"mean_number": 0.2, "mean_length_angstrom": 3.34}}, "formation_energy_in_r2scan_ev": {"mean": 4.91, "standard_deviation": 0.29, "sites": 6}}, {"charge": "−1", "sites_by_where_its_carriers_lie": {"on or beside the defect": 6}, "sites_where_it_is_the_lowest_of_the_charges_tried_somewhere_in_the_gap": 6, "sites_by_unpaired_electrons": {"0": 6}, "bonds_of_the_added_In": {"O": {"mean_number": 2.5, "mean_length_angstrom": 2.38}, "Sr": {"mean_number": 0.3, "mean_length_angstrom": 3.5}, "Ti": {"mean_number": 0.2, "mean_length_angstrom": 3.05}}, "formation_energy_in_r2scan_ev": {"mean": 7.23, "standard_deviation": 0.38, "sites": 6}}], "film": {"cells": 6, "atoms_in_a_cell": {"O": 63, "Sr": 21, "Ti": 21}, "atoms_of_all_its_cells_by_number_of_bonds_in_r2scan": {"O": {"2": 2, "3": 56, "4": 251, "5": 65, "6": 4}, "Sr": {"4": 1, "5": 1, "6": 40, "7": 49, "8": 28, "9": 6, "11": 1}, "Ti": {"4": 16, "5": 76, "6": 34}}, "density_in_r2scan_rvv10_g_per_cm3": 4.22, "static_dielectric_constant_in_r2scan": 15.33, "electronic_dielectric_constant_in_r2scan": 3.77, "gap_in_hse06_ev": 4.81, "gap_in_r2scan_ev": 3.46, "cells_found_to_trap_one_hole_stably_with_nothing_added_in_hse06": "6 of 6", "level_of_that_hole_above_valence_edge_in_hse06_ev": {"mean": 0.97, "standard_deviation": 0.1, "sites": 6}, "cells_found_to_trap_one_electron_stably_with_nothing_added_in_hse06": "6 of 6", "level_of_that_electron_above_valence_edge_in_hse06_ev": {"mean": 4.03, "standard_deviation": 0.15, "sites": 6}}, "run_times": ["a batch of r²SCAN relaxations in our DFT code, 79 runs (105 atoms): 13 to 593 s each on 16 vCPUs (AMD EPYC, Intel Xeon).", "a batch of HSE06 relaxations in our DFT code, 33 runs (105 atoms): 47 to 533 s each on 16 vCPUs (AMD EPYC).", "a batch of HSE06 single points in our DFT code, 6 runs (105 atoms): 115 to 187 s each on 16 vCPUs (AMD EPYC)."]}